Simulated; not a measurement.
{"series": "Guests making the same hops into vacancies of amorphous TiSi, in which only the guest changes", "guest": "In", "host": "amorphous TiSi", "what": "One In atom on a site of Ti, hopping into a vacancy of that site's element beside it. A real glass needn't diffuse by vacancies, which can close up, above all when it's warm.", "method": "Plane-wave PAW DFT in our DFT code, in neutral cells at the host's own lattice, with a Gaussian smearing of 0.1 eV and no vibrational terms. r²SCAN relaxed the atoms to about 0.025 eV/Å, and ran climbing-image elastic bands to 0.06, at the one k-point (¼, ¼, ¼) and without the program's default test that a top has only one unstable direction. Its energies are single points with a search for lower electronic states, on a shifted 2×2×2 mesh, with a smooth cutoff centred on 510 eV, and are extrapolated to no smearing. PBEsol and RPBE have the same structures, scaled to the host's volume in that functional, with no relaxation or search of their own, so a very low barrier can come out negative. They start from r²SCAN's state, or for a foreign guest from V to Ni afresh, with a moment on it.", "search": "The learned potential PET-MAD-S 1.6 tried 24 random vacancies, each with up to three of its nearest like atoms. 23 stayed open at both ends of a hop with a barrier, and each took its easiest such hop. r²SCAN ran 12 of them for the host's own atom, and these are among those that it confirmed. So they aren't a fair sample of all its sites, and probably favour that atom over a guest. A guest starts from that atom's band. The potential also relaxed three bowed paths for it, and r²SCAN ran the lowest that went another way, if that was about as low. Other neighbours' hops, and the vacancy's way back round the guest, weren't tried.", "definitions": "The substitution energy is that of exchanging a host atom for the guest, with both elements as reservoirs. It and the binding count from any lower state to which the host relaxed once its atom was put back (host_settled_by_eV). A vacancy's formation energy is against its own element too. The binding is positive where the guest makes the vacancy cheaper to form. The barrier is the path's top over its start. The activation over the host's own atom is the guest's barrier, less that atom's on the same hop and less the binding. An element's reference is its crystal, relaxed in each functional: body-centred tetragonal In; hexagonal close-packed Ti. A rate is (kT/h) exp(−barrier/kT), with that prefactor assumed, for a guest that is already at the start. It ignores the hop back, and so is no rate of diffusion. Neighbours lie within 0.45 Å of the sum of the two covalent radii. Charges and volumes are Bader's, and are null where the program warned of unstable basins at or beside the guest, and for Be, whose charges proved erratic. Moments are Hirshfeld's, and in a host that is otherwise no magnet a small one on the cell alone may be an artefact. atoms_near lists those within 3.6 Å of the guest, by their x, y and z from it in Å. band is at the one k-point, and gives each image's distance of the guest from its start in Å, and its energy in eV. Of the other bands, an unfinished one was usually stopped as too high, so its top is no saddle, and one to no well ends under 0.05 eV below its top. band's_warnings are the program's own codes. estimated_change_at_a_relaxed_volume_eV comes from the pressures and the bulk modulus, and isn't included in any value.", "lab_check": "This sort of host hasn't been checked. In metallic glasses, changes between guests in the main method's mean activation over the host's own atom missed those in measured activation energies of diffusion by 105% of their size.", "known_errors": "Sites differ, and one guest's barriers in one host scatter by a median 60% of their mean. A missed path leaves a barrier too high. Twice as many bowed paths from another seed moved 48 barriers by a mean of 0.000 eV (0.0% of their mean size). Going from the one k-point to the mesh moved 1309 barriers of voids and vacancies by a mean of 0.05 eV (5% of their mean size), and a 3×3×3 mesh then moved 16 voids' barriers by a mean of 0.02 eV (1% of their mean size). VASP's r²SCAN, on the same structures, differed from 23 barriers by a mean of 0.005 eV (0.5% of their mean size). The test of a top's order left 13 voids' barriers unchanged, 12 of them in metallic glasses. Three more, in trial cells of nitrides, gave no comparison, as the repeat found a lower start. No larger cell was tried.", "the_host": {"cells": "3 periodic cells with no surface, chosen from four or five for a low energy and no strong Bragg peak, though so small a cell can be partly ordered or demixed. Learned potentials quenched them from the melt (NEP89, under 1 GPa, at about 2, 10 and 30 K/ps). The learned PET-MAD-S 1.6 annealed each briefly and kept whichever of 450 or more local disturbances, swaps of unlike atoms among them, lowered it, and r²SCAN relaxed it to about zero stress. Such a glass can still settle further, and a deposited film can be more porous, less pure or crystalline.", "atoms_in_a_cell": {"Si": 54, "Ti": 54}, "in_r²SCAN_without_spin": {"density_g_cm3": 4.21, "one_cell's_rough_bulk_modulus_GPa": 140, "states_at_the_Fermi_level_per_eV_and_atom": 0.58, "mean_Bader_charges_e": {"Si": -1.16, "Ti": 1.16}}}, "over_the_hops": {"on_Ti_sites": {"substitution_energy_eV": {"count": 4, "mean": {"r²SCAN": 2.02, "PBEsol": 1.91, "RPBE": 2.0}, "r²SCAN's_range": [1.61, 2.95], "r²SCAN's_standard_error": 0.31, "methods'_agreement_beyond_0.05_eV": {"on_each_member's_sign": {"agree": 4, "disagree": 0}, "on_each_pair's_order": {"agree": 5, "disagree": 0, "too_close_to_tell": 1}}}, "binding_to_the_vacancy_eV": {"count": 4, "mean": {"r²SCAN": 0.21, "PBEsol": 0.23, "RPBE": 0.24}, "r²SCAN's_range": [-0.12, 0.97], "r²SCAN's_standard_error": 0.26, "methods'_agreement_beyond_0.05_eV": {"on_each_member's_sign": {"agree": 4, "disagree": 0}, "on_each_pair's_order": {"agree": 5, "disagree": 0, "too_close_to_tell": 1}}}, "barrier_eV": {"count": 2, "mean": {"r²SCAN": 0.23, "PBEsol": 0.27, "RPBE": 0.23}, "r²SCAN's_range": [0.06, 0.4], "r²SCAN's_standard_error": 0.17, "methods'_agreement_beyond_0.05_eV": {"on_each_member's_sign": {"agree": 2, "disagree": 0}, "on_each_pair's_order": {"agree": 1, "disagree": 0}}}, "activation_over_the_host's_own_atom_eV": {"count": 2, "mean": {"r²SCAN": -0.7, "PBEsol": -0.75, "RPBE": -0.67}, "r²SCAN's_range": [-0.9, -0.5], "r²SCAN's_standard_error": 0.2, "methods'_agreement_beyond_0.05_eV": {"on_each_member's_sign": {"agree": 2, "disagree": 0}, "on_each_pair's_order": {"agree": 1, "disagree": 0}}}}}, "hops": [{"hop": 1, "cell": 1, "between_sites_of": "Ti", "barrier_eV": {"r²SCAN": 0.4, "PBEsol": 0.44, "RPBE": 0.38}, "end_over_start_eV": {"r²SCAN": 0.15, "PBEsol": 0.15, "RPBE": 0.14}, "substitution_energy_eV": {"r²SCAN": 1.66, "PBEsol": 1.59, "RPBE": 1.67}, "binding_to_the_vacancy_eV": {"r²SCAN": 0.11, "PBEsol": 0.11, "RPBE": 0.14}, "activation_over_the_host's_own_atom_eV": {"r²SCAN": -0.5, "PBEsol": -0.5, "RPBE": -0.46}, "barrier_of_the_host's_own_atom_eV": {"r²SCAN": 0.79, "PBEsol": 0.83, "RPBE": 0.7}, "vacancy's_formation_energy_with_no_guest_eV": {"r²SCAN": 2.57, "PBEsol": 2.69, "RPBE": 2.38}, "log10_of_the_hop's_rate_per_s": {"100 °C": {"r²SCAN": 7.4, "PBEsol": 6.9, "RPBE": 7.7, "spread": 0.8}, "400 °C": {"r²SCAN": 10.1, "PBEsol": 9.8, "RPBE": 10.3, "spread": 0.5}}, "in_r²SCAN": {"with_no_vacancy": {"distance_from_the_site_Å": 0.0, "neighbours": {"Si": {"count": 3, "shortest_Å": 2.82, "mean_Å": 2.89}, "Ti": {"count": 7, "shortest_Å": 2.77, "mean_Å": 2.98}}, "charge_e": -0.12, "volume_Å³": 19.4, "moment_μB": 0.0}, "at_the_start": {"neighbours": {"Si": {"count": 4, "shortest_Å": 2.82, "mean_Å": 2.88}, "Ti": {"count": 5, "shortest_Å": 2.81, "mean_Å": 2.92}}, "charge_e": 0.04, "volume_Å³": 19.9, "moment_μB": 0.0, "atoms_near": "Ti -1.47 -1.58 -1.80; Si 2.16 1.61 -0.85; Ti 1.63 1.36 1.87; Si 1.85 -1.70 1.37; Ti -0.09 1.78 -2.26; Si 0.26 -2.86 -0.34; Si -1.27 1.45 2.20; Si -1.85 -2.06 1.17; Ti -0.25 -0.84 2.89; Ti -2.97 0.34 0.74; Si -1.72 2.65 -0.41; Si -2.60 0.73 -1.81; Si 0.36 -0.49 -3.28; Ti 0.63 3.47 0.26"}, "at_the_top": {"neighbours": {"Si": {"count": 4, "shortest_Å": 2.61, "mean_Å": 2.69}, "Ti": {"count": 4, "shortest_Å": 2.91, "mean_Å": 3.01}}, "charge_e": 0.16, "volume_Å³": 21.1, "moment_μB": 0.0, "atoms_near": "Si 1.26 2.29 -0.11; Si 0.85 -1.28 2.21; Si -0.88 -2.52 0.45; Si -0.69 0.00 -2.65; Ti -2.47 -1.12 -1.03; Ti -1.07 2.25 -1.51; Ti 0.58 1.69 2.39; Si 1.69 -2.65 0.00; Ti 0.45 -2.30 -2.22"}, "moving_most_across_the_top": "the guest", "at_the_end": {"neighbours": {"Si": {"count": 4, "shortest_Å": 2.6, "mean_Å": 2.72}, "Ti": {"count": 6, "shortest_Å": 2.84, "mean_Å": 3.16}}, "charge_e": 0.21, "volume_Å³": 20.0, "moment_μB": 0.0}, "jump_Å": 2.45, "neighbours_left_behind": 5, "other_atoms_that_moved_over_1_Å": [], "band": [[0.0, 0.0], [0.3, 0.1], [0.8, 0.3], [1.3, 0.37], [1.6, 0.36], [1.9, 0.28], [2.1, 0.17], [2.5, 0.11]], "moved_with_spin": false, "rise_in_the_cell's_pressure_from_start_to_top_GPa": 0.08, "estimated_change_at_a_relaxed_volume_eV": {"barrier": 0.0}}}, {"hop": 2, "cell": 1, "between_sites_of": "Ti", "no_barrier": "From both sites the guest relaxed to within 1 Å of one place, so it makes no hop between them.", "doubts": ["At the start, the guest lies over 1 Å from its place in the hop of the host's own atom."], "substitution_energy_eV": {"r²SCAN": 2.95, "PBEsol": 2.79, "RPBE": 2.83}, "binding_to_the_vacancy_eV": {"r²SCAN": 0.97, "PBEsol": 1.04, "RPBE": 0.96}, "barrier_of_the_host's_own_atom_eV": {"r²SCAN": 0.69, "PBEsol": 0.48, "RPBE": 0.59}, "vacancy's_formation_energy_with_no_guest_eV": {"r²SCAN": 2.22, "PBEsol": 2.21, "RPBE": 2.04}, "in_r²SCAN": {"with_no_vacancy": {"distance_from_the_site_Å": 0.3, "neighbours": {"Si": {"count": 6, "shortest_Å": 2.61, "mean_Å": 2.76}, "Ti": {"count": 5, "shortest_Å": 2.83, "mean_Å": 3.04}}, "charge_e": 0.27, "volume_Å³": 17.1, "moment_μB": 0.0}, "at_the_start": {"neighbours": {"Si": {"count": 6, "shortest_Å": 2.62, "mean_Å": 2.77}, "Ti": {"count": 4, "shortest_Å": 2.84, "mean_Å": 3.04}}, "charge_e": 0.31, "volume_Å³": 18.3, "moment_μB": 0.0, "atoms_near": "Si 1.16 2.27 -0.58; Si 0.46 -0.20 -2.64; Si -1.99 1.12 1.54; Si 1.10 -2.30 1.13; Ti 0.10 -2.50 -1.34; Si -2.18 -1.86 0.17; Si 1.32 -0.33 2.54; Ti 0.34 2.02 2.05; Ti -1.08 -1.01 2.64; Ti -1.58 2.98 -0.20; Si -1.86 -0.58 -2.81; Si -3.30 1.05 -0.46"}}}, {"hop": 3, "cell": 2, "between_sites_of": "Ti", "no_barrier": "From both sites the guest relaxed to within 1 Å of one place, so it makes no hop between them.", "substitution_energy_eV": {"r²SCAN": 1.61, "PBEsol": 1.49, "RPBE": 1.68}, "binding_to_the_vacancy_eV": {"r²SCAN": -0.1, "PBEsol": -0.15, "RPBE": -0.06}, "barrier_of_the_host's_own_atom_eV": {"r²SCAN": 1.09, "PBEsol": 1.05, "RPBE": 1.0}, "vacancy's_formation_energy_with_no_guest_eV": {"r²SCAN": 1.97, "PBEsol": 2.03, "RPBE": 1.84}, "in_r²SCAN": {"with_no_vacancy": {"distance_from_the_site_Å": 0.1, "neighbours": {"Si": {"count": 4, "shortest_Å": 2.64, "mean_Å": 2.75}, "Ti": {"count": 8, "shortest_Å": 2.83, "mean_Å": 3.04}}, "charge_e": -0.05, "volume_Å³": 19.3, "moment_μB": 0.0}, "at_the_start": {"neighbours": {"Si": {"count": 4, "shortest_Å": 2.66, "mean_Å": 2.8}, "Ti": {"count": 4, "shortest_Å": 2.81, "mean_Å": 2.86}}, "charge_e": 0.15, "volume_Å³": 19.5, "moment_μB": 0.0, "cell's_moment_μB": 0.6, "atoms_near": "Si -1.33 -0.71 -2.20; Si -1.50 -0.12 2.33; Si 2.03 1.00 -1.65; Ti 0.97 0.99 2.45; Ti -2.80 0.21 -0.27; Ti 2.79 -0.52 0.43; Ti 1.25 -1.33 -2.29; Si 1.28 -2.67 0.26; Si 2.32 2.13 0.48; Si 1.43 -1.51 2.42; Si -2.12 2.60 0.09; Si -1.19 2.49 -2.07"}}}, {"hop": 4, "cell": 3, "between_sites_of": "Ti", "barrier_eV": {"r²SCAN": 0.06, "PBEsol": 0.1, "RPBE": 0.08}, "end_over_start_eV": {"r²SCAN": -0.02, "PBEsol": 0.09, "RPBE": 0.04}, "substitution_energy_eV": {"r²SCAN": 1.85, "PBEsol": 1.77, "RPBE": 1.83}, "binding_to_the_vacancy_eV": {"r²SCAN": -0.12, "PBEsol": -0.09, "RPBE": -0.07}, "activation_over_the_host's_own_atom_eV": {"r²SCAN": -0.9, "PBEsol": -1.0, "RPBE": -0.88}, "barrier_of_the_host's_own_atom_eV": {"r²SCAN": 1.08, "PBEsol": 1.18, "RPBE": 1.02}, "vacancy's_formation_energy_with_no_guest_eV": {"r²SCAN": 2.47, "PBEsol": 2.56, "RPBE": 2.29}, "log10_of_the_hop's_rate_per_s": {"100 °C": {"r²SCAN": 12.0, "PBEsol": 11.6, "RPBE": 11.8, "spread": 0.4}, "400 °C": {"r²SCAN": 12.7, "PBEsol": 12.4, "RPBE": 12.5, "spread": 0.3}}, "in_r²SCAN": {"with_no_vacancy": {"distance_from_the_site_Å": 0.4, "neighbours": {"Si": {"count": 4, "shortest_Å": 2.73, "mean_Å": 2.79}, "Ti": {"count": 5, "shortest_Å": 2.87, "mean_Å": 3.09}}, "charge_e": 0.2, "volume_Å³": 19.4, "moment_μB": 0.0}, "at_the_start": {"neighbours": {"Si": {"count": 4, "shortest_Å": 2.71, "mean_Å": 2.84}, "Ti": {"count": 4, "shortest_Å": 2.92, "mean_Å": 3.18}}, "charge_e": 0.37, "volume_Å³": 20.4, "moment_μB": 0.0, "atoms_near": "Si 2.11 1.67 0.29; Si 0.10 -1.30 2.44; Ti -2.02 0.33 2.09; Si -1.55 -0.65 -2.40; Si -1.23 -2.50 -0.98; Si -2.75 1.30 -0.32; Ti 1.07 -3.02 0.07; Si 1.99 -1.54 -2.01; Ti 0.93 1.25 2.86; Si 0.96 2.54 -1.88; Ti 3.29 -0.53 0.07; Si 0.39 0.29 -3.33; Ti -1.80 -2.62 1.55"}, "at_the_top": {"neighbours": {"Si": {"count": 3, "shortest_Å": 2.6, "mean_Å": 2.75}, "Ti": {"count": 3, "shortest_Å": 2.83, "mean_Å": 3.11}}, "charge_e": 0.34, "volume_Å³": 21.1, "moment_μB": 0.0, "atoms_near": "Si 2.47 0.80 0.13; Si -2.54 0.49 -0.59; Ti -1.94 -0.48 2.01; Si 1.30 1.70 -2.07; Si 0.37 -2.03 2.17; Ti 1.23 0.49 2.73; Si -1.22 -1.49 -2.56; Si -0.94 1.93 2.57; Ti -1.26 1.27 -2.96; Si -0.92 -3.25 -1.08; Si 0.71 -0.56 -3.48"}, "moving_most_across_the_top": "the guest", "at_the_end": {"neighbours": {"Si": {"count": 5, "shortest_Å": 2.61, "mean_Å": 2.82}, "Ti": {"count": 4, "shortest_Å": 2.91, "mean_Å": 3.12}}, "charge_e": 0.29, "volume_Å³": 20.9, "moment_μB": 0.0}, "jump_Å": 1.96, "neighbours_left_behind": 5, "other_atoms_that_moved_over_1_Å": [], "band": [[0.0, 0.0], [0.4, 0.06], [0.9, 0.1], [1.1, 0.09], [1.4, 0.06], [1.8, 0.01], [2.0, -0.01]], "other_bands'_tops_eV": ["0.26"], "moved_with_spin": false, "rise_in_the_cell's_pressure_from_start_to_top_GPa": 0.11, "estimated_change_at_a_relaxed_volume_eV": {"barrier": 0.0}}}], "run_times": ["r²SCAN relaxations and elastic bands in our DFT code, for a hop into a vacancy, 4 runs (107 atoms): 23 to 32 s each on one H200.", "searches for lower electronic states, and single points in r²SCAN, PBEsol and RPBE, in our DFT code, 6 runs (107 to 108 atoms): 31 to 106 s each on one H200.", "a search for paths on the learned potential PET-MAD-S 1.6, 4 runs (107 atoms): 118 to 591 s each on 4 vCPUs (AMD EPYC, Intel Xeon).", "r²SCAN relaxations and elastic bands in our DFT code, for a hop into a vacancy, 4 runs (107 atoms): 16 to 41 s each on one H100.", "searches for lower electronic states, and single points in r²SCAN, PBEsol and RPBE, in our DFT code, 9 runs (107 to 108 atoms): 32 to 95 s each on one H100.", "r²SCAN relaxations in our DFT code, of a guest on the host's site, 4 runs (108 atoms): 72 to 123 s each on 8 vCPUs (AMD EPYC).", "r²SCAN relaxation of an element's crystal in our DFT code, 2 runs (1 to 2 atoms): 12 to 19 s each on 8 vCPUs (AMD EPYC).", "PBEsol relaxation of an element's crystal in our DFT code, 2 runs (1 to 2 atoms): 8 to 16 s each on 8 vCPUs (AMD EPYC).", "RPBE relaxation of an element's crystal in our DFT code, 2 runs (1 to 2 atoms): 8 to 20 s each on 8 vCPUs (AMD EPYC)."]}